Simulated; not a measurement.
{"capacitor": "A film of wurtzite GaN (0001), 8 cation planes thick, at the polar bulk's lattice, between Ta-ended TaN(111) electrodes", "model": "It's a periodic stack at 0 K, which starts as one domain with abrupt, coherent interfaces, though the search may move their outermost anions. One slab of the electrode joins the film's top to the next image's bottom, which shorts the capacitor. The cell's area is 8.8 Å², each plane has 1 of the film's cations, and the electrodes are strained onto it. Unless a change is named, the film starts stoichiometric, in whole bilayers. Polarisation is counted from the flat, layered form's, so it points to the metal-polar face.", "method": "Plane-wave PAW DFT in VASP 6.6.1 at 520 eV, with 16 irreducible k-points, Gaussian smearing of 0.15 eV and no spin. For each face the learned potential PET-MAD proposed structures, from a basin-hopping search of the registry and the outermost atoms' places, at one orientation of the electrode. Where it found several low ones, they were ranked by three DFT steps each, in a film of 6 cation planes whose middle was held as in the bulk. The whole stack's atoms and its third cell vector were then relaxed in r²SCAN+rVV10, with PET-MAD proposing the steps. Every other method is a single point on that structure. A barrier is the distance from the Fermi level to the film's band edge, extrapolated to its outermost cations along the straight line of the electrostatic potential at its middle's atoms, whose slope is the field. In a polar (001) fluorite that line is fitted with a tail from each face, which falls to 31% a plane, so its field is the one that the middle would have without the faces' distortions. r²SCAN+rVV10's edges are those of a crystal that repeats the film's middle, on a Γ-centred mesh and without spin–orbit coupling. Each other method's edges are those, moved by its difference from r²SCAN+rVV10 in the bulk. r²SCAN+rVV10, PBEsol, LDA and RPBE, whose gaps are too small, are each self-consistent in the whole stack. The values with HSE06's edges keep r²SCAN+rVV10's potential and Fermi level in the stack. The polarisation is the Berry phase of the crystal that repeats the middle, and the displacement field adds the electrons' response to the film's field, by PBEsol's optical permittivity. A layer's offset is null where it lacks a fifth or more of the bulk's anions. A contact is a pair within 1.2 times the sum of its covalent radii, and isn't a bond where anions lie between two metals.", "known_errors": "These ideal interfaces miss our marks against measured ones, which are rough, oxidised and full of defects. Our 52 barriers with HSE06's edges are a mean of 0.6 eV (28%) off, counting three that we couldn't calculate as wholly wrong, and their changes between electrodes 0.47 eV (94%), with 71% of signs right. In GaN the Fermi level always came out too near the valence band, by up to 1.2 eV. In our own tests, HSE06 in the whole stack differed from its edges alone by a mean of 0.15 eV, and by up to 0.7 (25%). An electrode twice as thick moved two stacks' barriers by up to 0.07 eV (3%), and Quantum ESPRESSO matched VASP's PBEsol barriers to a mean of 0.01 eV (under 1%). The barriers' changes on switching also miss our mark. Eight are a mean of 0.7 eV (130%) from measured ones, which is worse than guessing no change. SrRuO₃'s screening length on BaTiO₃ is 2.1 and 3.4 times two measured ones. An electrode twice as thick moved two stacks' changes by 0.05 eV (14 and 10%). Faces of nearly the same energy can have very different barriers, and the search can miss a lower one. Between HfO₂, Hf₀.₅Zr₀.₅O₂ and ZrO₂ on one electrode, beyond the usual shift between those films, 30% of the barriers differed by over 0.25 eV (14% of their mean), and the worst by 2.5 eV, which can reverse the change on switching. So such a difference may come from the face that was found, and not from the film or electrode.", "numerical_checks": "The relaxation took 6 DFT points, and left a largest force of 0.030 eV/Å. A single point with spin ended with no moment over 0.05 µB. A finer k-mesh moves PBEsol's barriers by up to 0.026 eV (1.4% of its gap), and the voltage across the film from -0.470 to -0.446 V (by 5%).", "doubts": ["Some of these results are doubtful; see the notes after them."], "the_film's_bulk": {"lattice": "stress-free", "atoms_in_its_cell": 4, "that_cell's_r²SCAN+rVV10_edges_A": [3.181, 3.181, 5.181], "angles_deg": [90.0, 90.0, 120.0], "gaps_eV": {"r²SCAN+rVV10": 2.32, "PBEsol": 1.91, "LDA": 1.96, "RPBE": 2.01, "TASK": 3.0, "HSE06": 3.25}, "the_polar_phase's_r²SCAN+rVV10_polarisation_across_the_film_uC_per_cm2": 133.9, "its_PBEsol_optical_permittivity": 5.9}, "the_electrodes": {"crystal": "rock-salt TaN", "face": "Ta-ended TaN(111)", "r²SCAN+rVV10_bulk_a_b_c_A": [4.387, 4.387, 4.387], "principal_strains_to_fit_the_film_percent": [2.5, 2.5], "atomic_planes": 7, "atoms_in_its_first_plane": {"Ta": 1}}, "on_switching": {"about": "The downward state is the upward one inverted. Each polarity has its own lowest interfaces, so these include any change in their bonding or registry, which a real electrode may not follow. The effective screening length is ε₀ times the barrier's change over the displacement field's, and is negative where that bonding outweighs the imperfect screening.", "either_electrode": {"electron_barrier_with_the_polarisation_pointing_away_less_towards_it_eV": {"r²SCAN+rVV10": 0.42, "PBEsol": 0.47, "LDA": 0.48, "RPBE": 0.44, "the_methods_agree_in_sign": "yes", "PBEsol_on_a_finer_k-mesh": 0.45}, "r²SCAN+rVV10_effective_screening_length_A": 0.014}}, "polarised_upwards": {"outcome": "It stays polar, with 99% of the bulk's polarisation across its middle.", "between_the_outermost_cation_planes_A": 18.0, "barriers_at_the_bottom_and_top_eV": {"HSE06's edges on r²SCAN+rVV10's line-up": {"for_electrons": [0.91, 0.49], "for_holes": [2.37, 2.79]}, "r²SCAN+rVV10": {"for_electrons": [0.54, 0.11], "for_holes": [1.8, 2.23]}, "PBEsol": {"for_electrons": [0.36, -0.11], "for_holes": [1.58, 2.05]}, "LDA": {"for_electrons": [0.4, -0.08], "for_holes": [1.59, 2.07]}, "RPBE": {"for_electrons": [0.39, -0.05], "for_holes": [1.65, 2.08]}, "PBEsol_on_a_finer_k-mesh": {"for_electrons": [0.36, -0.09], "for_holes": [1.57, 2.02]}}, "upward_field_in_the_film_MV_per_cm": {"r²SCAN+rVV10": -2.4, "PBEsol": -2.6, "LDA": -2.7, "RPBE": -2.4}, "r²SCAN+rVV10_in_the_middle": {"upward_polarisation_of_its_structure_at_no_field_uC_per_cm2": 132.9, "upward_displacement_field_uC_per_cm2": 131.6, "strain_across_the_film_percent": -0.2}, "r²SCAN+rVV10_cation_planes_from_the_bottom": {"height_A": [0.0, 2.6, 5.19, 7.77, 10.36, 12.94, 15.55, 18.0], "cations'_offset_above_their_layer's_anions_A": [0.62, 0.63, 0.63, 0.63, 0.63, 0.63, 0.65, -1.92], "that_offset_in_the_bulk_A": [0.64, 0.64, 0.64, 0.64, 0.64, 0.64, 0.64, 0.64], "states_at_the_Fermi_level_per_eV_and_cation": [0.03, 0.0027, 0.00061, 0.00029, 0.00096, 0.0047, 0.05, 0.15], "cations'_mean_Bader_charge_e": [1.61, 1.61, 1.62, 1.62, 1.62, 1.62, 1.35, 0.25]}, "r²SCAN+rVV10_interfaces": {"bottom": {"outermost_cations_to_the_electrode's_first_plane_A": 2.71, "that_plane's_buckling_A": 0.0, "outermost_non-metals'_heights_beyond_those_cations_A": {"N": [0.62]}, "contacts_from_the_film_to_the_electrode": [{"pair": "N–Ta", "per_nm2": 11.4, "shortest_and_mean_A": [2.09, 2.09]}, {"pair": "Ga–Ta", "per_nm2": 34.2, "shortest_and_mean_A": [3.27, 3.27]}], "Bader_charge_of_the_electrode's_nearer_half_e_per_nm2": 5.07, "outermost_non-metals'_mean_Bader_charges_e": {"N": -1.63}, "search": "PET-MAD relaxed 192 structures, and DFT tried 2. In J/m² over the chosen one they had 0.00, 0.88 in r²SCAN+rVV10, roughly, and 0.00, 0.26 on PET-MAD."}, "top": {"outermost_cations_to_the_electrode's_first_plane_A": 3.0, "that_plane's_buckling_A": 0.0, "outermost_non-metals'_heights_beyond_those_cations_A": {"N": [1.92]}, "contacts_from_the_film_to_the_electrode": [{"pair": "N–Ta", "per_nm2": 34.2, "shortest_and_mean_A": [2.13, 2.13]}], "the_film_is_reconstructed_here": "Its outermost cations lie up to 1.8 Å from the bulk's sites.", "this_face_has_reacted": "The electrode took 1 of the film's N in each cell, against 1 of its cations in a plane.", "Bader_charge_of_the_electrode's_nearer_half_e_per_nm2": 13.56, "outermost_non-metals'_mean_Bader_charges_e": {"N": -1.63}, "search": "Of 192 structures relaxed on PET-MAD, no other was distinct and low enough to try in DFT."}}, "r²SCAN+rVV10_structure": {"formula": "Ga8N11Ta4", "cell_A": [[3.181, 0.0, 0.0], [-1.591, 2.755, 0.0], [1.575, -0.986, 30.979]], "atoms_x_y_z_A": "Ta -1.57 2.75 -5.04; N 1.60 0.91 -3.85; Ta 0.00 1.82 -2.71; N 0.00 1.82 -0.62; Ga 1.59 2.74 0.00; N 1.58 2.75 1.96; Ga 1.58 0.91 2.60; N 1.58 0.91 4.55; Ga 1.58 2.75 5.19; N 1.57 2.75 7.14; Ga 1.57 0.91 7.77; N 1.57 0.91 9.73; Ga 1.57 2.75 10.36; N 1.58 2.74 12.31; Ga 1.58 0.90 12.94; N 1.59 0.90 14.90; Ga 1.59 2.73 15.55; Ga 1.61 2.69 18.00; N 1.60 2.69 19.92; Ta 1.60 0.85 21.00; N 0.02 1.77 22.20; Ta 1.62 2.70 23.32; N 1.59 0.84 24.68"}}, "notes_on_the_results": {"doubts": ["In this stack, the top face reacted in the search and isn't abrupt, as the electrode took 1 of the film's N in each cell, against 1 of its cations in a plane.", "In this stack, in r²SCAN+rVV10 a band edge at a face is within 0.3 eV of the Fermi level or past it, so carriers may spill into the film and screen it more than they would with the true gap."]}, "run_times": ["r²SCAN+rVV10 relaxation of the film's bulk crystal in VASP (4 atoms): 376 s on 32 vCPUs (AMD EPYC).", "r²SCAN+rVV10, PBEsol, LDA, RPBE, TASK band edges of the film's bulk crystal in VASP (4 atoms): 32 s on 32 vCPUs (AMD EPYC).", "HSE06 band edges of the film's bulk crystal in VASP (4 atoms): 191 s on 32 vCPUs (AMD EPYC).", "r²SCAN+rVV10 Berry phases and PBEsol optical permittivity of the film's bulk crystal in VASP (4 atoms): 230 s on 32 vCPUs (AMD EPYC).", "r²SCAN+rVV10 relaxation of an electrode's bulk crystal in VASP (8 atoms): 528 s on 16 vCPUs (AMD EPYC).", "search for an interface's structure with the learned potential PET-MAD, 2 runs (15 atoms): 49 to 68 s each on 32 vCPUs (AMD EPYC, Intel Xeon).", "first relaxation of a capacitor with the learned potential PET-MAD, 3 runs (19 to 23 atoms): 14 to 17 s each on 8 vCPUs (AMD EPYC).", "r²SCAN+rVV10 relaxation of a capacitor in VASP, with steps from PET-MAD, 3 runs (19 to 23 atoms): 487 to 1,251 s each on 32 vCPUs (AMD EPYC).", "r²SCAN+rVV10 single point of a capacitor in VASP, with Bader charges by critic2 (23 atoms): 180 s on 32 vCPUs (Intel Xeon).", "PBEsol, LDA, RPBE single points of a capacitor in VASP (23 atoms): 134 s on 32 vCPUs (Intel Xeon).", "PBEsol single point of a capacitor in VASP (23 atoms): 132 s on 32 vCPUs (AMD EPYC).", "r²SCAN+rVV10 single point of a capacitor with spin in VASP (23 atoms): 436 s on 32 vCPUs (Intel Xeon).", "single points of a capacitor in VASP, with no result: 281 s on 32 vCPUs (Intel Xeon).", "r²SCAN+rVV10 band edges and Berry phase of a crystal that repeats the film's middle in VASP (4 atoms): 92 s on 32 vCPUs (AMD EPYC)."]}